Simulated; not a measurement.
{"formula": "Ti2NiZn", "space_group": "Pmma", "property": "orbital make-up of the electronic states", "method": {"name": "r²SCAN, with Löwdin's projections of the states", "program": "our DFT code", "known_error": "In our tests on 61 crystals, our DFT code and VASP agreed within 0.05 eV on a centre and 1 point on a share nine times in ten, but another choice of orbitals often changes a share by 10 to 60% of itself, and typically moves a centre by 0.1 eV, or by 0.3 for an early metal's d and 0.7 for a metal's p."}, "notes": ["Our DFT code projects the states on free atoms' orbitals, made orthogonal by Löwdin's method, and our own script averages over energy, so counts and shares are approximate.", "A shell's centre is the mean energy of the middle 80% of its filled states, over all its element's atoms, and its marks are the means around their 10% and 90% points. Its count includes its share of the bonds, so a formally empty shell has one too.", "In our tests against measurement (in arXiv:1505.05245 and arXiv:2007.11150), r²SCAN put the d states of Zn and Cd 1.6 to 3.2 eV too high.", "Energies are from the Fermi level, and states are counted down to −12 eV, or −17 for Ti 3d and Zn 3d. A shell may have gaps between its marks, so its centre is a mean and needn't be a level. Weight in a distant band can pull a mark far out, and the centre too.", "Densities of states are of both spins, and are converged to about 5%, except beside narrow peaks and in dips. Those at the Fermi level are averaged over about 0.1 eV, so beside a steep edge they take in its tail.", "The rest of the states lies in shells that aren't named, such as most elements' outer s, or in no orbital, as between the atoms. Most metals' empty p shells aren't projected on, so their neighbours' counts and shares take in part of that weight.", "The remaining notes are on the crystal's structure and ground state.", "r²SCAN can give a metal moments that are too large, or that the real one lacks, and can choose the wrong order."], "values": {"filled_shells": {"Ti 3d": {"electrons_per_atom": 3.1, "centre_eV": -1.77, "lower_mark_eV": -4.2, "upper_mark_eV": -0.4}, "Ni 3d": {"electrons_per_atom": 8.8, "centre_eV": -2.5, "lower_mark_eV": -3.5, "upper_mark_eV": -1.2}, "Zn 3d": {"electrons_per_atom": 9.9, "centre_eV": -7.39, "lower_mark_eV": -7.6, "upper_mark_eV": -7.2}}, "states_at_the_fermi_level_per_eV_per_atom": 0.6, "mean_states_per_eV_per_atom_in_ranges_from_the_fermi_level": {"−1.5 to 0 eV": 0.85, "−0.3 to 0 eV": 0.64, "0 to 0.3 eV": 0.64, "0 to 1.5 eV": 1.0}, "shares_at_the_fermi_level_percent": {"Ti 3d": 61, "Ni 3d": 24, "the rest": 15}, "states_at_the_fermi_level_per_eV_per_atom_of_its_element": {"Ti 3d": 0.73, "Ni 3d": 0.56, "Zn 3d": 0.008}}, "structure": {"cell": {"a": 6.121, "b": 3.001, "c": 6.286}, "sites": [["Ti", "4i", 0.0162, 0, 0.2326], ["Ni", "2f", 0.25, 0.5, 0.9674], ["Zn", "2f", 0.25, 0.5, 0.5221]], "relaxed_in": "r²SCAN", "starting_structure": "a calculated one from the Alexandria database"}, "ground_state": {"method": "r²SCAN", "program": "our DFT code", "energy_above_hull_meV_per_atom": 41, "magnetic_order": "antiferromagnetic"}, "notes_on_the_results": {"notes": ["Within 1.5 eV of the Fermi level the density of states, per eV and atom and averaged over about 0.1 eV, is highest (1.28) at −0.55 eV. Within 1.5 eV of the Fermi level it is lowest (0.60) at +0.05 eV."]}, "run_times": {"this_property": ["Our DFT code, r²SCAN single point with density of states (16 atoms, 216 k-points, 1,452-point k-mesh for the density of states, spin-polarised): 72 s on 16 vCPUs (Intel Xeon)."]}}